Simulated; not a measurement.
{"material": "Cu₃Au(111) on Si₂N₂O(010) (sinoite structure)", "family": "metal films on covalent crystals", "design": {"metal": "Cu3Au(111)", "substrate": "Si2N2O(010)"}, "interface": "Cu₃Au(111) on Si₂N₂O(010) (sinoite structure)", "metal_structure": "L1₂", "model": "A clean film on a clean face, at 0 K. It is strained to a common cell with at least six of its atoms to a layer, and never to a smaller one or a multiple of that, even where the two lattices match, so it usually meets the face at many different sites. The work of adhesion is the work to part them, or twice the metal's surface energy if that is less. The contact angle follows from it by the Young–Dupré equation.", "method": "r²SCAN+rVV10 with PAW at 450 eV, in the DFT code. The learned potential PET-MAD searched for the face's reconstruction and the film's placing, and DFT relaxed the lowest that it found, with the ceramic's lower half held and the film's outer layers rigid. There is no dipole correction. Each material's crystal and surface energy, and an insulator's band edges, were calculated once beforehand, and aren't among this design's timed runs.", "check_against_measurements": {"summary": "This method failed its check. The work of adhesion was compared with published wetting, mostly read at second hand. Nearly all is of liquid drops, whose works were divided by 0.78, the median ratio of the liquids' measured tensions to the calculated surface energies. On 27 pairs, changes were 0.65 J/m² off, where 0.45 was allowed and predicting none gives 0.61, and the values were 0.7 J/m² too high on average, perhaps because the measured faces were oxidised. Changes of metal on one crystal were 0.44 off, against 0.70, and changes of crystal 0.92, against 0.36. The angle was not scored, and the height and the barrier are unchecked. Only six of the listed crystals were compared, and no film of Sb, Bi or a compound.", "properties": {}}, "known_limit": "The work to part is the strained film's, while the metal's surface energy is the unstrained one. The contact angle, the cap on the work of adhesion and any interface energy therefore mix the two, and may be biased where the strain changes the film's area by over 5%, as it does in this cell. The size of that bias wasn't calculated.", "warnings": ["To fit the cell, the film is strained by over 7% in one direction, far more than a thick film would hold. The work to part is that strained film's, while the metal's surface energy, which sets the contact angle and caps the work of adhesion, is the unstrained one.", "The film is perfectly ordered, and none of its elements is let gather at a face. Its contact angle is only formal."], "work_of_adhesion_J_per_m2": 1.65, "work_to_part_J_per_m2": 1.65, "work_to_part_before_sides_relax_J_per_m2": 2.98, "work_to_part_by_PET_MAD_J_per_m2": 1.17, "given_back_as_sides_relax_J_per_m2": {"film": 0.24, "ceramic": 1.09}, "contact_angle_degrees": 89, "metal_surface_energy_J_per_m2": 1.63, "ceramic_surface_energy_mean_of_both_faces_J_per_m2": 2.42, "first_layer_above_highest_ceramic_atom_angstrom": 1.88, "first_layer_to_nearest_ceramic_atom": {"Au–N": {"least_angstrom": 2.87, "mean_angstrom": 2.99, "film_atoms": 2, "film_atoms_near_the_least": 2, "near_means_within_angstrom": 0.35}, "Au–Si": {"least_angstrom": 2.48, "mean_angstrom": 3.05, "film_atoms": 2, "film_atoms_near_the_least": 1, "near_means_within_angstrom": 0.35}, "Au–O": {"least_angstrom": 3.19, "mean_angstrom": 3.24, "film_atoms": 2, "film_atoms_near_the_least": 2, "near_means_within_angstrom": 0.35}, "Cu–N": {"least_angstrom": 1.93, "mean_angstrom": 2.49, "film_atoms": 6, "film_atoms_near_the_least": 3, "near_means_within_angstrom": 0.35}, "Cu–Si": {"least_angstrom": 2.41, "mean_angstrom": 2.79, "film_atoms": 6, "film_atoms_near_the_least": 3, "near_means_within_angstrom": 0.35}, "Cu–O": {"least_angstrom": 3.11, "mean_angstrom": 3.42, "film_atoms": 6, "film_atoms_near_the_least": 3, "near_means_within_angstrom": 0.35}}, "in_the_top_angstrom_of_a_cell_of_the_bare_face": "2 N, 2 O and 2 Si", "area_angstrom2": 43.0, "film_principal_strains": [-0.0258, -0.078], "angle_as_laid_between_film_shortest_in_plane_bond_and_face_shortest_repeat_degrees": 0.0, "k_mesh": [5, 3, 1], "electron_barrier_with_HSE06_edges_eV": 4.38, "ceramic_HSE06_gap_on_its_mesh_eV": 6.68, "barrier_range_over_the_middle_atoms_eV": 0.3, "barrier_definition": "The bulk's HSE06 conduction edge, lined up on the electrostatic potential at the slab's middle atoms, less the slab's r²SCAN+rVV10 Fermi level. The range is the span of those atoms' line-ups. That span is between single sites of a thin, relaxed slab, and isn't the mean's error. In 173 test designs the innermost atoms alone moved the mean by at most about 0.25 eV.", "bulk_HSE06_and_r2SCAN_edges_seconds_on_16_CPUs": 11, "crystals": ["Si₂N₂O is indexed in Cmc21, with a = 8.867 Å, b = 5.481 Å, c = 4.845 Å, as DFT relaxed it. It started from the Crystallography Open Database's entry 2000185, which PET-MAD relaxed first.", "Cu₃Au is indexed in Pm-3m, with a = 3.716 Å, as DFT relaxed it. It started from the Crystallography Open Database's entry 9013496, which PET-MAD relaxed first."], "structure_relaxed_by_PET_MAD": {"cell_angstrom": [[0.0, 4.845, 0.0], [-8.867, 0.0, 0.0], [0.0, 0.0, 26.638]], "elements": ["N", "N", "Si", "Si", "O", "O", "Si", "Si", "N", "N", "N", "N", "Si", "Si", "O", "O", "Si", "Si", "N", "N", "N", "N", "Si", "Si", "O", "O", "Si", "Si", "N", "N", "Cu", "Cu", "Cu", "Cu", "Cu", "Cu", "Au", "Au", "Cu", "Cu", "Cu", "Cu", "Cu", "Cu", "Au", "Au", "Cu", "Cu", "Cu", "Cu", "Cu", "Cu", "Au", "Au", "Cu", "Cu", "Cu", "Cu", "Cu", "Cu", "Au", "Au"], "positions_angstrom": [[-6.323, 4.122, 5.5], [-2.544, 4.122, 5.5], [-5.902, 2.63, 5.893], [-2.966, 2.63, 5.892], [-4.434, 2.021, 5.568], [-0.0, 4.723, 6.425], [-7.265, 4.827, 6.689], [-1.602, 4.827, 6.689], [-6.849, 1.662, 6.904], [-2.018, 1.662, 6.904], [-1.917, 4.1, 8.267], [-6.95, 4.1, 8.267], [-1.562, 2.424, 8.415], [-7.304, 2.424, 8.415], [0.0, 2.158, 8.77], [-4.442, 4.584, 9.126], [-2.875, 0.015, 9.487], [-6.006, -0.021, 9.505], [-2.524, 1.693, 9.622], [-6.37, 1.654, 9.648], [-6.344, 4.047, 11.036], [-2.564, 4.145, 11.03], [-5.976, 2.379, 11.173], [-2.836, 2.448, 11.155], [-4.403, 2.139, 11.472], [-0.023, 4.693, 11.535], [-7.392, -0.002, 12.144], [-1.522, 0.098, 12.17], [-6.828, 1.581, 12.424], [-1.839, 1.76, 12.349], [-5.806, 8.032, 14.75], [-10.323, 5.338, 14.686], [-7.974, 6.867, 13.956], [-12.466, 4.36, 14.154], [-5.769, 5.633, 14.062], [-10.294, 7.95, 13.726], [-7.99, 4.401, 14.52], [-12.454, 6.803, 14.659], [-7.029, 6.095, 16.503], [-11.424, 8.511, 16.548], [-9.203, 4.835, 16.904], [-4.781, 7.276, 16.915], [-7.075, 8.498, 16.906], [-11.425, 6.087, 16.913], [-9.259, 7.246, 16.192], [-4.822, 4.855, 16.535], [-8.485, 8.4, 18.993], [-12.918, 5.978, 18.993], [-6.268, 4.766, 18.993], [-10.701, 7.189, 18.993], [-8.485, 5.978, 18.993], [-12.918, 8.4, 18.993], [-6.268, 7.189, 18.993], [-10.701, 4.766, 18.993], [-5.529, 8.4, 21.138], [-9.962, 5.978, 21.138], [-7.746, 7.189, 21.138], [-12.179, 4.766, 21.138], [-5.529, 5.978, 21.138], [-9.962, 8.4, 21.138], [-7.746, 4.766, 21.138], [-12.179, 7.189, 21.138]]}, "structure_relaxed_by_DFT": {"cell_angstrom": [[0.0, 4.845, 0.0], [-8.867, 0.0, 0.0], [0.0, 0.0, 26.638]], "elements": ["N", "N", "Si", "Si", "O", "O", "Si", "Si", "N", "N", "N", "N", "Si", "Si", "O", "O", "Si", "Si", "N", "N", "N", "N", "Si", "Si", "O", "O", "Si", "Si", "N", "N", "Cu", "Cu", "Cu", "Cu", "Cu", "Cu", "Au", "Au", "Cu", "Cu", "Cu", "Cu", "Cu", "Cu", "Au", "Au", "Cu", "Cu", "Cu", "Cu", "Cu", "Cu", "Au", "Au", "Cu", "Cu", "Cu", "Cu", "Cu", "Cu", "Au", "Au"], "positions_angstrom": [[-6.323, 4.122, 5.5], [-2.544, 4.122, 5.5], [-5.902, 2.63, 5.893], [-2.966, 2.63, 5.892], [-4.434, 2.021, 5.568], [-0.0, 4.723, 6.425], [-7.265, 4.827, 6.689], [-1.602, 4.827, 6.689], [-6.849, 1.662, 6.904], [-2.018, 1.662, 6.904], [-1.917, 4.1, 8.267], [-6.95, 4.1, 8.267], [-1.562, 2.424, 8.415], [-7.304, 2.424, 8.415], [0.0, 2.158, 8.77], [-4.445, 4.58, 9.123], [-2.879, 0.016, 9.48], [-6.009, -0.024, 9.502], [-2.523, 1.694, 9.625], [-6.369, 1.651, 9.646], [-6.354, 4.041, 11.031], [-2.578, 4.15, 11.027], [-5.975, 2.38, 11.162], [-2.846, 2.456, 11.15], [-4.405, 2.138, 11.472], [-0.032, 4.756, 11.482], [-7.411, -0.01, 12.142], [-1.523, 0.095, 12.169], [-6.804, 1.564, 12.415], [-1.863, 1.766, 12.361], [-5.809, 8.03, 14.732], [-10.342, 5.332, 14.685], [-7.958, 6.912, 13.88], [-12.482, 4.359, 14.13], [-5.757, 5.639, 14.046], [-10.285, 7.945, 13.725], [-7.989, 4.445, 14.52], [-12.443, 6.808, 14.655], [-7.009, 6.11, 16.484], [-11.408, 8.51, 16.552], [-9.183, 4.846, 16.88], [-4.765, 7.286, 16.888], [-7.068, 8.507, 16.891], [-11.403, 6.091, 16.897], [-9.241, 7.256, 16.134], [-4.803, 4.864, 16.512], [-8.47, 8.398, 18.972], [-12.903, 5.976, 18.972], [-6.253, 4.765, 18.972], [-10.687, 7.187, 18.972], [-8.47, 5.976, 18.972], [-12.903, 8.399, 18.972], [-6.253, 7.187, 18.972], [-10.687, 4.765, 18.972], [-5.514, 8.398, 21.118], [-9.948, 5.976, 21.118], [-7.731, 7.187, 21.118], [-12.164, 4.765, 21.118], [-5.514, 5.976, 21.118], [-9.948, 8.399, 21.118], [-7.731, 4.765, 21.118], [-12.164, 7.187, 21.118]]}, "run_times": ["search of a film's placings with PET-MAD (62 atoms): 97 s on 16 vCPUs (AMD EPYC).", "r²SCAN+rVV10 relaxation of a slab, 5 runs (30 to 62 atoms): 51 to 679 s each on 16 vCPUs (Intel Xeon).", "r²SCAN+rVV10 levels of a slab (62 atoms): 50 s on 16 vCPUs (Intel Xeon)."]}